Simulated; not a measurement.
{"formula": "SrMoO4", "space_group": "P2_1/c", "property": "point defect", "of": {"defect": "Cl on O's site", "site": ["O", "4e", 0.3373, 0.6043, 0.0128]}, "method": {"name": "r²SCAN supercell at one k-point, searched from several starting structures in PBEsol, relaxed in VASP, given its energies by single points in our DFT code, corrected for its size, and set against HSE06's band edges", "program": "VASP 6.6.1 for the supercells' structures, with our DFT code for their energies, our DFT code for the band edges and the permittivity, and pydefect 0.10.1 for the correction", "known_error": "Twenty donors' levels were 0.15 eV from measured ones on average, but the seven deeper than 0.1 eV were 0.4 off and the worst 1.4; formation energies were 0.5 eV off for Schottky and Frenkel pairs, nearly all in halides, and a like calculation of neutral oxygen vacancies was 0.8 eV off. All those tests but the oxygen vacancies' had VASP's energies for the supercells, and not our DFT code's. The cells weren't relaxed again in our DFT code, which would usually change the energies only slightly. A capture's relaxation and emission peak are more sensitive to that."}, "notes": ["Each charge's spin was chosen at a k-point that splits degenerate levels, and in PBEsol unless another came close there, so a higher one may be the true one. Only the nearest neighbours are listed, so longer bonds may be left out. In such a compound of Mo, HSE06's gap may be too wide as well as too narrow, and the levels' depths err with it. The edges' error also passes into the formation energies of charged states, and of those with a shallow or localised carrier.", "The remaining notes are on the crystal's structure and ground state.", "In a wide-gap oxide of Ti, V, Nb, Ta, Mo or W, the gap in r²SCAN is typically 0 to 15% below the measured edge of absorption, by our tests."], "caution": "Some of these results are doubtful; see the notes after them.", "structure": {"cell": {"a": 7.088, "b": 7.521, "c": 8.726, "beta": 126.66}, "sites": [["Sr", "4e", 0.1727, 0.1522, 0.2731], ["Mo", "4e", 0.3152, 0.6653, 0.1965], ["O", "4e", 0.1239, 0.6498, 0.6116], ["O", "4e", 0.1845, 0.0025, 0.7486], ["O", "4e", 0.3373, 0.6043, 0.0128], ["O", "4e", 0.392, 0.2188, 0.113]], "relaxed_in": "r²SCAN", "starting_structure": "a guess, made by putting other elements into another crystal's structure, and relaxing or resizing it with learned potentials"}, "values": {"host_band_gap_eV": 5.74, "stable_charges": [1, 0], "further_charges_may_be_stable": true, "transition_levels": [{"charges": "+1/0", "above_valence_band_eV": 3.94, "below_conduction_band_eV": 1.8}], "formation_energy_with_fermi_level_at_valence_band_top_eV": {"+1": -2.04, "0": 1.9}, "formation_energy_with_fermi_level_in_mid_gap_eV": null, "growth_for_these_energies": {"favours_the_defect": "most", "chemical_potentials_from_elements_at_0_K_eV": {"Cl": -1.41, "O": -2.12}, "in_equilibrium_with": ["solid SrCl₂ from the Materials Project", "solid MoO₂ from the Materials Project"]}, "unpaired_electrons": {"+1": 0, "0": 1}, "capture_of_a_carrier": {"charge_before": 0, "captures": "hole", "zero_phonon_line_eV": 3.94, "relaxation_energy_eV": 1.01, "mean_phonon_energy_meV": 74, "huang_rhys_factor": 13.8, "classical_barrier_to_nonradiative_capture_eV": 2.11, "emission_peak_if_radiative_eV": 2.92, "emission_width_at_300_K_eV": 0.68}}, "ground_state": {"method": "r²SCAN", "program": "our DFT code", "energy_above_hull_meV_per_atom": 53, "magnetic_order": "none"}, "notes_on_the_results": {"notes": ["Charges from +1 to −3 were calculated, in a supercell of 72 atoms whose images lie 10.3 Å apart. There, at one mean-value k-point, away from Γ, VASP relaxed 20 defect structures with PBEsol, and then, with r²SCAN, the best at each charge that the defect held. A relaxation stops, often at its first step in the second functional, once it is predicted to gain under 4 meV more in the first or 8 meV in the second, and that gain is counted. One that runs out of steps may have up to 50 meV left. The size correction (after Kumagai and Oba) uses a static permittivity of 7.6 to 11.5 by axis. Of three sites it is on the one that is lowest at a charge of +1, by 0.15 and 0.42 eV in PBEsol. Its other charges were started only there, and on another site its levels may differ. Of the four sites that O has, only three were calculated.", "Aligned by the mean electrostatic potential, HSE06's valence-band top lies 0.71 eV below r²SCAN's, and its conduction-band bottom 0.40 eV above r²SCAN's, whose gap is 4.64 eV with the supercell's settings. Unless it is said below, a deep level stays put while those edges move, so its depth changes by that edge's shift.", "The formation energies and levels are from single points in our DFT code with r²SCAN, at the same k-point, on the structures that VASP relaxed: the perfect cell's and the defect's at charges of +1, 0, −1 and −2. The elements' energies are our DFT code's too, as the chemical potentials are. The structures, the spins, the orbitals that decide which states count and the relaxation that follows a capture are VASP's. So are r²SCAN's own gap and band edges above, and the energy by which the perfect crystal traps a carrier, which therefore compares only roughly with the energies here.", "At a charge of +1, it has 2 Mo at 2.53 to 3.19 Å, 4 O at 2.82 to 3.03 Å and 3 Sr at 2.86 to 3.19 Å, where O had 2 Mo at 1.76 to 3.18 Å, 2 Sr at 2.56 to 2.82 Å and 4 O at 2.76 to 2.95 Å, and one Mo atom has moved 0.9 Å away from the defect's site. At a charge of 0, with one unpaired electron and 75% of the atoms' spin on one Mo, it has 1 Mo at 2.48 Å, 3 Sr at 2.86 to 3.18 Å and 3 O at 2.92 to 2.95 Å, where O had 1 Mo at 1.76 Å, 2 Sr at 2.56 to 2.82 Å and 3 O at 2.76 to 2.89 Å, and one Mo atom has moved 0.8 Å away from the defect's site. At a charge of −1, with two unpaired electrons and 81% of the atoms' spin on two Mo, it has 1 Mo at 2.53 Å, 3 Sr at 2.84 to 3.09 Å and 3 O at 2.88 to 2.96 Å, where O had 1 Mo at 1.76 Å, 2 Sr at 2.56 to 2.82 Å and 3 O at 2.76 to 2.89 Å, and one Mo atom has moved 0.8 Å away from the defect's site. At a charge of −2, with one unpaired electron and 85% of the atoms' spin on two Mo, it has 1 Mo at 2.47 Å, 3 Sr at 2.86 to 3.02 Å and 3 O at 2.92 to 2.99 Å, where O had 1 Mo at 1.76 Å, 2 Sr at 2.56 to 2.82 Å and 3 O at 2.76 to 2.89 Å, and lies 0.3 Å off the site, and one Mo atom has moved 0.7 Å away from the defect's site.", "At a charge of 0 the defect can capture a hole from the valence-band top, which frees 3.94 eV. The atoms then move, by 3.4 amu^½ Å in mass-weighted distance, and give 1.01 eV to phonons, so the emission peaks at 2.92 eV. Of that relaxation, 0.36 eV is the correction for the cell's size, mostly for the ions' polarisation beyond it. The motion and its forces are only those within the cell. By the forces that set off that motion, the phonons' mean energy is 74 meV, and so the Huang–Rhys factor is 14. That makes the band 0.64 eV wide at half its height in the cold, and 0.68 eV at 300 K. The two states' parabolas cross 2.1 eV up, which is the classical barrier to capture without light. Any error in HSE06's gap passes into these energies. Stiff modes rule the phonons' mean energy, so the Huang–Rhys factor is a lower bound. The hole is taken from its band's edge, though by this method it first traps itself in this crystal, by 0.77 eV, which would lower the zero-phonon line by as much. In our tests in GaN, this method's emission peaks were 0.15 to 0.9 eV too low.", "The spin isn't settled, since with no unpaired electrons the charge of −1 lies only about 0.10 eV higher than with two.", "A charge more negative than −1 would be unusual for this defect, and isn't counted. Its last electrons may be trapped on the host's atoms beside it. At a charge of −1, but for the move of the conduction-band bottom to HSE06's, electrons are bound hardly more deeply than in the perfect crystal, if at all, and may lie on the host. So that charge isn't counted. Whether a charge more negative than 0 is stable isn't known, since that turns on an energy that this method can't give.", "These numbers aren't settled, and are only for information. With the Fermi level at the valence-band top, the formation energy came out at 6.77 eV at a charge of −1 and 12.20 eV at −2. Counted from the valence-band top, the runs put the level (0/−1) at 4.88 eV and the level (−1/−2) at 5.43 eV.", "Cl₂ and O₂ are taken as no richer than at 1000 K and 1 bar, and all else is at 0 K. With the Fermi level less than 2.04 eV above the valence-band top its energy is below zero, so it would form until it had pushed the Fermi level back.", "At one or more charges, the potentials at the distant atoms, on which the correction for the supercell's size is aligned, disagree among themselves. So that correction is unusually uncertain there, and the values that it's likeliest to spoil aren't given.", "The remaining notes are on the crystal's structure and ground state.", "The crystal lies 53 meV per atom above another structure of this formula, one from the Materials Project in space group I4_1/a."]}, "run_times": {"this_property": ["Our DFT code, r²SCAN single point (24 atoms, 30 k-points): 12 s on 4 vCPUs (AMD EPYC).", "Our DFT code, HSE06 single point with band energies (24 atoms, 20 k-points, bands at 5 k-points): 2.6 min on 16 vCPUs (AMD EPYC).", "Our DFT code, r²SCAN single point with band energies (24 atoms, 48 k-points, bands at 4 k-points): 15 s on 4 vCPUs (AMD EPYC).", "Our DFT code, r²SCAN DFPT Γ-point phonons, permittivity and Born charges with their ground state (24 atoms, 30 k-points, further k-points of its own for the field's response): 71 s on 16 vCPUs (AMD EPYC).", "pydefect, finite-size charge corrections, 23 runs: 2 to 3 s each on 4 vCPUs, summing to 54 s.", "Our DFT code, r²SCAN single point, 5 runs (72 atoms, 1 k-point): from 28 s to 86 s (spin-polarised) on 4 vCPUs (Intel Xeon), summing to 4.2 min.", "Its runs, timed or not, include those on the perfect crystal, and any on an element, but not those behind its hull of competing phases."]}}